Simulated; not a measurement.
{"material": "Ccce AuSn₄(001) on Pm-3m TbZn(111)", "family": "joints between two conductors", "design": {"substrate": "TbZn", "film": "AuSn4", "fit": 1}, "method": "One abrupt interface between two stoichiometric slabs in vacuum, at 0 K, with the film strained to the substrate. Indices are on the axes of each space group's standard setting. Each crystal was relaxed beforehand in r²SCAN+rVV10 in VASP. The learned potential PET-MAD ranked its faces and endings, and with D3 chose the arrangement, and but for magnetic metals and some other magnets set the film's thinning and inner displacements and each slab's far face, which DFT holds as they are. r²SCAN+rVV10 in our DFT code (PAW, 480 eV, dipole correction) relaxed up to 6 Å on each side of the interface, and the same atoms of each slab alone, for up to three pairs of endings. The values are those of the pair with the highest work of separation less the cost of its two cuts, which is the potential's less what the bare slabs gain in DFT.", "check_against_measurements": {"summary": "The works were compared with published values for 30 pairs. The 6 pairs of solid elements, whose values rest on estimated surface energies, were 0.27 J/m² off (root mean square), but the 24 of a metal on a carbide, nitride or boride, mostly measured as liquid drops and then raised by 28% (the median by which the solid metals' calculated surface energies exceed their liquids' measured surface tensions), were 1.3 J/m² too high on average, and their differences hardly beat predicting none (1.15 against 1.26 J/m²). The work functions of 41 faces, nearly all of elements, were 0.31 eV off, and 0.11 eV too low on average. Works between other compounds, and the distance, are unchecked. About a fifth of the library was added after this comparison: most of its magnets, ordered alloys and semimetals, every crystal of over 24 atoms, and those with Pr, Nd or a noble gas.", "properties": {"work of separation": {"bar": "missed, with an error in a change of 1.18 J/m², against a bar of 0.45 and 1.44 for predicting no change", "least_change_taken_as_resolved": "1.45 J/m²"}, "contact potential": {"bar": "missed, with an error in a change of 0.41 eV, against a bar of 0.30 and 0.82 for predicting no change", "least_change_taken_as_resolved": "0.45 eV"}}}, "known_limit": "Where our DFT code holds a lanthanide's 4f shell in the core, it uses pslibrary's PAW files with an added f projector. That projector was set by agreement with VASP, so a repeat in VASP isn't wholly independent.", "warnings": ["The 4f electrons of Tb are held in the core, as for a trivalent atom, by pslibrary's PAW files with an added f projector that was set by agreement with VASP.", "Nothing tests how far the two crystals would react in time, or whether this interface could be grown. Other faces, endings or oxygen contents can give very different values."], "caution": "Some of these results are doubtful; see the notes after them.", "substrate": {"formula": "TbZn", "space_group": "Pm-3m", "lattice_lengths_A": [3.546, 3.546, 3.546], "face": "(111)", "cells_in_the_ending": 1, "outer_planes_before_relaxing": "Tb, Zn at 1.0 Å, Tb at 2.0 Å", "on_the_relaxed_bare_face": "each element's outermost atom lies at a depth of 0.0 Å for Tb and 0.9 Å for Zn", "bare_work_function_eV": 2.59}, "film": {"formula": "AuSn4", "space_group": "Ccce", "lattice_lengths_A": [6.533, 11.803, 6.516], "face": "(001)", "cells_in_the_ending": 1, "outer_planes_before_relaxing": "Sn₂, Au at 1.1 Å, Sn₂ at 2.2 Å", "on_the_relaxed_bare_face": "each element's outermost atom lies at a depth of 0.0 Å for Sn and 1.5 Å for Au", "note": "The lattice lengths are the unstrained crystal's, and the bare levels the strained film's.", "bare_work_function_eV": 4.24}, "fit": "4 cells of AuSn₄(001) on 7 of TbZn(111), with [110] along [2-31], in 152.5 Å² and 164 atoms; the film is strained by +1.6% and −2.6% in the plane and +0.8% along its normal", "values": {"work_of_separation_J_per_m2": 2.43, "shortest_distance_across_A": 2.63, "contact_potential_eV": 1.66}, "standard_errors": {}, "definitions": {"work_of_separation_J_per_m2": "The energy to part the interface into two relaxed slabs, with the film still strained.", "shortest_distance_across_A": "The shortest distance between an atom of the substrate and one of the film.", "contact_potential_eV": "The film's work function less the substrate's, on the bare faces that join."}, "search": ["the learned potential PET-MAD, with D3's dispersion, relaxed 32 placings of 2 pairs of endings, and has a work of separation of 2.40 J/m² for this one", "TbZn ends, before relaxing and in one cell of its face, in Tb, Zn at 1.0 Å, Tb at 2.0 Å", "AuSn₄ ends, before relaxing and in one cell of its face, in Sn₂, Au at 1.1 Å, Sn₂ at 2.2 Å", "the potential has no spin, and was given Y in place of Tb"], "other_endings": ["in the same DFT with TbZn ending in Zn, Tb at 1.0 Å, Zn at 2.0 Å, which ranks 0.25 J/m² behind: contact potential +0.42 eV and work of separation 2.18 J/m², with a bare work function of 3.83 eV for TbZn and Au–Zn nearest across (its joined cell's furthest atom, of Sn, moved 3.89 Å; less sure, for a rearranged joined cell, the start of a reaction or of mixing and a slab that may have changed form)"], "bonding": "shortest distance across 2.63 Å (Sn–Zn, the film's atom first); contacts within 1.17 times their covalent radii and 0.7 Å of both atoms' shortest: Sn–Zn 4.6 per nm² at 2.63–2.95 Å, Au–Tb 5.9 per nm² at 2.88–3.25 Å, Au–Zn 0.7 per nm² at 2.99 Å, Sn–Tb 22.3 per nm² at 3.00–3.48 Å", "structure": {"cell_A": [[-2.508, 13.03, 0.0], [-10.03, -8.686, 0.0], [0.0, 0.0, 38.4]], "symbols": "Zn Tb Zn Tb Zn Tb Zn Tb Zn Tb Zn Tb Zn Tb Zn Tb Zn Tb Zn Tb Zn Tb Zn Tb Zn Tb Zn Tb Zn Tb Zn Tb Zn Tb Zn Tb Zn Tb Zn Tb Zn Tb Zn Tb Zn Tb Zn Tb Zn Tb Zn Tb Zn Tb Zn Tb Zn Tb Zn Tb Zn Tb Zn Tb Zn Tb Zn Tb Zn Tb Zn Tb Zn Tb Zn Tb Zn Tb Zn Tb Zn Tb Zn Tb Sn Sn Au Sn Sn Sn Sn Au Sn Sn Sn Sn Au Sn Sn Sn Sn Au Sn Sn Sn Sn Au Sn Sn Sn Sn Au Sn Sn Sn Sn Au Sn Sn Sn Sn Au Sn Sn Sn Sn Au Sn Sn Sn Sn Au Sn Sn Sn Sn Au Sn Sn Sn Sn Au Sn Sn Sn Sn Au Sn Sn Sn Sn Au Sn Sn Sn Sn Au Sn Sn Sn Sn Au Sn Sn", "substrate_atoms": 84, "positions_from_the_learned_potential_A": [[-7.52, -1.45, 7.14], [-5.01, -2.9, 7.79], [-7.52, -4.35, 8.72], [-7.52, -1.45, 9.89], [-5.01, -2.89, 10.88], [-7.52, -4.34, 11.91], [-7.48, -1.36, 13.06], [-5.1, -2.91, 14.01], [-7.58, -4.21, 15.23], [-7.79, -1.23, 16.24], [-5.3, -2.96, 17.06], [-7.7, -4.64, 18.34], [-10.03, 2.9, 7.14], [-7.52, 1.45, 7.79], [-10.03, -0.0, 8.72], [-10.03, 2.89, 9.89], [-7.52, 1.45, 10.88], [-10.03, 0.0, 11.91], [-10.01, 2.86, 13.03], [-7.51, 1.55, 13.96], [-10.02, 0.09, 14.77], [-10.11, 2.68, 16.33], [-7.34, 1.91, 16.88], [-8.66, 1.02, 19.34], [-5.01, 2.9, 7.14], [-2.51, 1.45, 7.79], [-5.02, -0.0, 8.72], [-5.02, 2.89, 9.89], [-2.51, 1.45, 10.88], [-5.02, 0.0, 11.91], [-4.99, 2.89, 12.92], [-2.52, 1.36, 13.95], [-5.17, -0.0, 14.85], [-4.8, 2.98, 15.91], [-2.24, 1.29, 16.99], [-4.89, 0.07, 17.76], [-7.52, 7.24, 7.14], [-5.01, 5.79, 7.79], [-7.52, 4.34, 8.72], [-7.52, 7.24, 9.89], [-5.01, 5.79, 10.88], [-7.52, 4.34, 11.91], [-7.54, 7.24, 12.94], [-5.02, 5.81, 13.94], [-7.54, 4.29, 15.3], [-7.5, 7.29, 16.02], [-4.75, 5.86, 16.82], [-7.63, 4.84, 18.41], [-10.03, -5.79, 7.14], [-10.03, 5.79, 7.79], [-2.51, 13.03, 8.72], [-10.03, -5.79, 9.89], [-10.03, 5.79, 10.88], [0.0, 0.0, 11.91], [-10.03, -5.82, 12.82], [-9.99, 5.7, 13.94], [-2.56, 12.88, 15.54], [-10.06, -5.91, 15.71], [-10.17, 5.69, 16.75], [-1.04, -0.82, 18.95], [-2.51, 7.24, 7.14], [-10.03, -2.9, 7.79], [-2.51, 4.34, 8.72], [-2.51, 7.24, 9.89], [-10.03, -2.89, 10.88], [-2.51, 4.34, 11.91], [-2.52, 7.26, 13.09], [-9.97, -2.88, 13.78], [-2.41, 4.56, 15.11], [-2.13, 7.37, 16.18], [-9.96, -3.23, 16.57], [-2.33, 4.32, 18.31], [-2.51, -1.45, 7.14], [-2.51, 10.13, 7.79], [-5.02, 8.68, 8.72], [-2.51, -1.45, 9.89], [-2.51, 10.14, 10.88], [-5.02, 8.69, 11.91], [-2.56, -1.47, 12.91], [-2.52, 10.2, 13.86], [-4.79, 8.57, 15.17], [-2.73, -1.57, 15.92], [-2.85, 10.26, 16.68], [-4.76, 8.49, 18.33], [-2.86, 11.21, 31.24], [-3.05, 0.05, 31.26], [-3.58, 8.88, 30.0], [-6.31, 8.5, 29.29], [-9.63, -5.93, 29.31], [-3.69, 10.79, 27.99], [-2.22, 0.46, 27.99], [-6.09, 6.7, 26.99], [-5.36, 9.3, 25.91], [-0.55, 1.95, 25.91], [-2.86, 11.47, 24.79], [-3.05, -0.23, 24.79], [-3.64, 8.87, 23.73], [-6.31, 8.26, 22.25], [-9.77, -6.0, 22.68], [-4.02, 10.81, 21.72], [-2.84, 1.53, 20.01], [-7.45, 7.74, 19.1], [-3.89, -2.3, 19.54], [-10.11, -6.51, 18.77], [-1.6, 4.69, 31.24], [-4.3, 6.56, 31.26], [-2.33, 2.37, 30.0], [-5.06, 1.99, 29.29], [-10.88, 0.58, 29.31], [-2.44, 4.27, 27.99], [-3.48, 6.97, 27.99], [-4.84, 0.19, 26.99], [-4.11, 2.78, 25.91], [-1.8, 8.46, 25.91], [-1.6, 4.96, 24.79], [-4.31, 6.29, 24.79], [-2.32, 2.35, 23.76], [-4.91, 2.03, 22.73], [-10.87, 0.48, 22.7], [-2.67, 4.24, 21.54], [-3.18, 7.64, 21.19], [-5.21, 0.09, 20.75], [-5.59, 2.67, 19.08], [-11.76, 0.52, 18.85], [-7.87, 6.87, 31.24], [-8.06, -4.3, 31.26], [-8.6, 4.54, 30.0], [-11.33, 4.16, 29.29], [-4.61, -1.59, 29.31], [-8.71, 6.44, 27.99], [-7.24, -3.88, 27.99], [-11.11, 2.36, 26.99], [-10.38, 4.96, 25.91], [-5.56, -2.39, 25.91], [-7.87, 7.13, 24.79], [-8.07, -4.57, 24.79], [-8.6, 4.57, 23.74], [-11.26, 4.3, 22.73], [-4.58, -1.83, 22.72], [-8.99, 6.3, 21.12], [-7.3, -3.77, 21.42], [-11.24, 2.38, 20.77], [-10.57, 4.51, 19.17], [-7.02, -1.7, 19.24], [-6.62, 0.35, 31.24], [-9.32, 2.22, 31.26], [-7.34, -1.98, 30.0], [-10.07, -2.35, 29.29], [-5.87, 4.93, 29.31], [-7.45, -0.07, 27.99], [-8.49, 2.63, 27.99], [-9.85, -4.15, 26.99], [-9.13, -1.56, 25.91], [-6.82, 4.12, 25.91], [-6.62, 0.61, 24.79], [-9.32, 1.95, 24.79], [-7.32, -2.11, 23.72], [-10.06, -2.36, 22.62], [-5.86, 4.9, 22.59], [-7.72, -0.0, 22.02], [-8.24, 3.28, 21.33], [-10.02, -4.22, 20.52], [-10.08, -1.93, 18.84], [-4.89, 5.62, 19.74]], "relaxed_positions_A": [[-7.52, -1.45, 7.14], [-5.01, -2.9, 7.79], [-7.52, -4.35, 8.72], [-7.52, -1.45, 9.89], [-5.01, -2.89, 10.88], [-7.52, -4.34, 11.91], [-7.46, -1.34, 13.07], [-5.08, -2.91, 14.01], [-7.59, -4.22, 15.2], [-7.74, -1.29, 16.19], [-5.24, -2.97, 17.06], [-7.71, -4.59, 18.33], [-10.03, 2.9, 7.14], [-7.52, 1.45, 7.79], [-10.03, -0.0, 8.72], [-10.03, 2.89, 9.89], [-7.52, 1.45, 10.88], [-10.03, 0.0, 11.91], [-10.01, 2.86, 12.98], [-7.53, 1.54, 13.94], [-10.04, 0.03, 14.79], [-10.08, 2.73, 16.3], [-7.35, 1.85, 16.89], [-8.66, 1.06, 19.38], [-5.01, 2.9, 7.14], [-2.51, 1.45, 7.79], [-5.02, -0.0, 8.72], [-5.02, 2.89, 9.89], [-2.51, 1.45, 10.88], [-5.02, 0.0, 11.91], [-5.0, 2.87, 12.89], [-2.52, 1.39, 13.96], [-5.15, 0.0, 14.81], [-4.82, 2.96, 15.9], [-2.23, 1.3, 17.03], [-4.84, 0.05, 17.74], [-7.52, 7.24, 7.14], [-5.01, 5.79, 7.79], [-7.52, 4.34, 8.72], [-7.52, 7.24, 9.89], [-5.01, 5.79, 10.88], [-7.52, 4.34, 11.91], [-7.54, 7.25, 12.89], [-5.01, 5.8, 13.94], [-7.54, 4.27, 15.29], [-7.51, 7.28, 15.97], [-4.79, 5.85, 16.83], [-7.54, 4.82, 18.4], [-10.03, -5.79, 7.14], [-10.03, 5.79, 7.79], [-2.51, 13.03, 8.72], [-10.03, -5.79, 9.89], [-10.03, 5.79, 10.88], [0.0, 0.0, 11.91], [-10.04, -5.8, 12.81], [-10.0, 5.71, 13.92], [-2.52, 12.85, 15.4], [-10.03, -5.96, 15.73], [-10.12, 5.71, 16.76], [-0.95, -0.84, 18.93], [-2.51, 7.24, 7.14], [-10.03, -2.9, 7.79], [-2.51, 4.34, 8.72], [-2.51, 7.24, 9.89], [-10.03, -2.89, 10.88], [-2.51, 4.34, 11.91], [-2.52, 7.24, 13.08], [-9.96, -2.87, 13.76], [-2.39, 4.52, 15.04], [-2.18, 7.31, 16.15], [-9.96, -3.22, 16.55], [-2.34, 4.27, 18.25], [-2.51, -1.45, 7.14], [-2.51, 10.13, 7.79], [-5.02, 8.68, 8.72], [-2.51, -1.45, 9.89], [-2.51, 10.14, 10.88], [-5.02, 8.69, 11.91], [-2.58, -1.47, 12.88], [-2.51, 10.15, 13.82], [-4.8, 8.59, 15.11], [-2.67, -1.53, 15.9], [-2.8, 10.24, 16.66], [-4.79, 8.55, 18.24], [-2.92, 11.23, 31.28], [-3.11, 0.07, 31.3], [-3.64, 8.91, 30.04], [-6.37, 8.53, 29.34], [-9.69, -5.91, 29.35], [-3.75, 10.81, 28.04], [-2.28, 0.48, 28.04], [-6.15, 6.73, 27.03], [-5.42, 9.32, 25.95], [-0.61, 1.97, 25.95], [-2.92, 11.5, 24.83], [-3.11, -0.2, 24.83], [-3.7, 8.91, 23.77], [-6.31, 8.28, 22.4], [-9.81, -5.97, 22.7], [-4.07, 10.93, 21.79], [-2.82, 1.41, 20.06], [-7.48, 7.74, 18.93], [-3.91, -2.32, 19.6], [-10.1, -6.48, 18.82], [-1.66, 4.72, 31.28], [-4.36, 6.59, 31.3], [-2.39, 2.39, 30.04], [-5.12, 2.01, 29.34], [-10.94, 0.61, 29.35], [-2.5, 4.3, 28.04], [-3.54, 7.0, 28.04], [-4.9, 0.21, 27.03], [-4.17, 2.81, 25.95], [-1.86, 8.49, 25.95], [-1.66, 4.98, 24.83], [-4.36, 6.31, 24.83], [-2.35, 2.37, 23.82], [-4.95, 1.97, 22.77], [-10.93, 0.5, 22.72], [-2.7, 4.05, 21.48], [-3.31, 7.88, 21.14], [-5.23, 0.07, 20.75], [-5.56, 2.62, 19.1], [-11.73, 0.48, 18.84], [-7.93, 6.89, 31.28], [-8.12, -4.27, 31.3], [-8.66, 4.56, 30.04], [-11.39, 4.18, 29.34], [-4.67, -1.56, 29.35], [-8.76, 6.47, 28.04], [-7.3, -3.86, 28.04], [-11.17, 2.39, 27.03], [-10.44, 4.98, 25.95], [-5.62, -2.37, 25.95], [-7.93, 7.15, 24.83], [-8.13, -4.54, 24.83], [-8.64, 4.57, 23.81], [-11.27, 4.31, 22.76], [-4.61, -1.85, 22.8], [-8.86, 6.4, 21.14], [-7.37, -3.69, 21.44], [-11.2, 2.41, 20.76], [-10.5, 4.58, 19.2], [-7.01, -1.65, 19.22], [-6.68, 0.38, 31.28], [-9.38, 2.24, 31.3], [-7.4, -1.95, 30.04], [-10.13, -2.33, 29.34], [-5.93, 4.95, 29.35], [-7.51, -0.05, 28.04], [-8.55, 2.66, 28.04], [-9.91, -4.13, 27.03], [-9.19, -1.53, 25.95], [-6.88, 4.14, 25.95], [-6.68, 0.64, 24.83], [-9.38, 1.97, 24.83], [-7.42, -2.08, 23.76], [-10.17, -2.35, 22.61], [-5.79, 4.88, 22.56], [-7.76, 0.0, 22.04], [-8.2, 3.33, 21.37], [-10.07, -4.2, 20.52], [-10.04, -1.95, 18.85], [-4.82, 5.66, 19.72]], "largest_force_eV_per_A": 0.052}, "notes_on_the_results": {"warnings": ["The joined cell has rearranged, moving an atom of Tb in TbZn by 2.2 Å and an atom of Sn in AuSn₄ by 2.6 Å, and another search could end elsewhere.", "The crystals have begun to react or mix, and the values include that. These atoms have lost at least half of their shortest bonds to their own crystal, and are bonded to the other: 1 Tb of TbZn (from Zn to Sn).", "In the joined cell, through much of the slab of TbZn, some distances between neighbours have changed by about 0.4 Å beyond any strain, so it may no longer have the structure that is named."]}, "run_times": ["structure search with the learned potential PET-MAD and D3 (164 atoms): 287 s on 16 vCPUs (Intel Xeon).", "r²SCAN+rVV10 relaxation of a slab in our DFT code, 5 runs (80 to 164 atoms): 138 to 1,319 s each on 16 vCPUs (AMD EPYC).", "r²SCAN+rVV10 single point of a slab in our DFT code, 2 runs (164 atoms): 305 to 446 s each on 60 vCPUs (AMD EPYC).", "r²SCAN+rVV10 single point of a slab in our DFT code, 3 runs (80 to 84 atoms): 45 to 327 s each on 16 vCPUs (AMD EPYC, Intel Xeon)."]}